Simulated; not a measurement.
{"material": "amorphous SiO₂/largely crystalline HfO₂ with an oxide layer of 50% Ba and 50% Sr", "family": "dipole layers between amorphous silica and largely crystalline hafnia", "design": {"dopant": "Ba", "codopant": "Sr", "share": 50}, "added_cations_1e14_per_cm2": {"Ba": 3.63, "Sr": 3.63}, "method": "Learned potentials made this structure. NEP89 quenched the two films, and PET-MAD relaxed them, and then, with every mass set to 25 u, melted the middle of the stack at 5000 K, held it at 3200 K for 4.5 ps, cooled it to 1400 K in 9 ps and then to 100 K, and relaxed it. r²SCAN at 500 eV (PAW, Γ point, dipole correction) then relaxed it for up to 12 steps, towards 0.12 eV/Å. Atoms tagged 0 stayed where the potentials put them, and those tagged 2 moved as one body. The undoped stacks' and crystalline oxides' values were calculated beforehand in the DFT code, with the same PAW files. A threshold shift is the vacuum step of a blank, which is the same stack with a layer of HfO₂, less this stack's.", "check_against_measurements": "This method missed its check: for six elements, differences between mean shifts were 0.32 V off, where 0.25 was allowed and predicting no change gives 0.44. That supports a large change's direction, and not its size. The other quantities are unchecked. No measured shift was compared for Ba. Measured with Sr alone, in other stacks: the most negative of five caps of unknown dose (Kirsch et al., Applied Physics Letters, 2008), whose shifts were 0.25 to 0.6 V in size (Sivasubramani et al., VLSI Symposium 2007).", "limits": "There is no silicon channel, gate metal or fixed charge, and the layer was put at the interface by hand. The potentials have no explicit long-range electrostatics. PET-MAD's energies favour large dipoles more than r²SCAN's do, so it probably exaggerates differences between layers. The slab's free faces can set its gap. The melt's height is fixed by an assumed volume for each oxide, which the added thickness mostly repeats.", "note": "This is one small glass. Its step scatters from glass to glass by 0.6 to 1.2 V, depending on the layer, so only the mean of many is a prediction. A state's shares are as the DFT code divides it among the atoms, and another division would give other shares.", "zero_of_the_shifts": "The blank only adds HfO₂ to HfO₂, which should shift nothing, yet its vacuum step lies 0.26 ± 0.05 V from that of the stack with no layer, for an unknown cause. So the zero of these shifts is unsure by about that much, and those from the blank were mostly more negative than the measured ones.", "threshold_shift_of_all_cells_V": {"mean": -1.174, "standard_error": 0.09, "cells": 127, "mean_from_the_stack_with_no_layer": -0.912}, "r2SCAN": {"vacuum_step_hafnia_less_silica_eV": -0.663, "slab_gap_eV": 4.254, "highest_filled_state_shares": {"Si": 0.0, "O": 0.94, "Hf": 0.04, "Ba": 0.01, "Sr": 0.01}, "lowest_empty_state_shares": {"Si": 0.1, "O": 0.62, "Hf": 0.08, "Ba": 0.11, "Sr": 0.09}, "threshold_shift_V": -1.429, "largest_force_left_eV_per_angstrom": 0.66, "dopants": {"Ba": {"effective_coordination_number": 5.78, "oxygen_bond_angstrom": 2.732, "share_of_its_oxygens_on_Si": 0.48, "share_of_its_oxygens_on_Hf": 0.52}, "Sr": {"effective_coordination_number": 5.35, "oxygen_bond_angstrom": 2.528, "share_of_its_oxygens_on_Si": 0.62, "share_of_its_oxygens_on_Hf": 0.38}}, "Si_O_Si_bridges": 44, "oxygens_on_one_Si": 8, "O_O_bonds": 0}, "structure_from_the_learned_potentials": {"cell_angstrom": [10.5, 10.5, 29.0], "elements": "Si O Si Si Si O O O O Si O O Si O O O O O Si O O Si O O Si Si O Si O Si O O O O Si O O Si O Si O O O Si Si O Si Si Si O Si O O O Si O O O O O O O O Si O O O O O Si O O O Hf Hf Hf Hf Hf Hf O Hf O Hf O O O O O Hf Hf O O O O Hf O O O Hf O O O O O Hf O O O O Hf Hf Hf Hf O O O O O O O O Hf O Hf O O O Hf O O O O Hf O O O O Hf O Hf O O Hf O Ba O Ba Ba O Sr O O O O O O Ba Sr Sr Sr", "tags": "1111011000111011111000110010011000100100011110010011110001100100001101111212212111112121222112222111121212112122121122111121122111221122222212221111111111111111", "positions_angstrom": [[8.54, 8.459, 11.265], [9.052, 9.928, 11.592], [7.006, 7.024, 13.362], [2.166, 7.059, 9.326], [8.864, 7.868, 6.21], [10.19, 1.732, 12.023], [1.251, 5.714, 9.566], [5.533, 2.681, 6.548], [7.373, 4.471, 5.908], [2.384, 2.802, 8.763], [3.733, 8.496, 12.782], [9.447, 4.296, 10.154], [5.169, 4.79, 11.679], [10.433, 10.126, 8.439], [3.635, 9.857, 10.043], [8.891, 1.219, 9.69], [9.472, 7.67, 10.145], [3.269, 1.774, 9.603], [8.093, 7.418, 9.24], [9.747, 3.645, 5.259], [7.304, 3.575, 8.352], [9.928, 2.061, 5.639], [6.344, 5.853, 12.364], [1.691, 6.886, 13.174], [4.35, 5.27, 8.668], [6.373, 3.944, 7.058], [1.341, 9.507, 12.746], [0.784, 9.171, 7.426], [3.167, 4.187, 8.548], [1.096, 5.346, 13.384], [0.891, 4.602, 11.934], [6.188, 0.344, 5.529], [8.029, 0.079, 7.374], [1.421, 7.861, 8.112], [0.576, 4.48, 10.37], [2.064, 2.247, 7.3], [4.922, 0.519, 7.882], [5.977, 1.592, 11.652], [10.311, 8.581, 6.289], [8.949, 4.845, 6.04], [3.718, 6.763, 8.747], [2.07, 7.866, 10.736], [7.222, 8.393, 10.241], [8.477, 4.58, 8.885], [4.405, 0.552, 9.412], [1.906, 10.106, 6.743], [2.13, 1.106, 6.167], [8.969, 1.041, 11.329], [5.07, 1.144, 6.381], [5.334, 5.141, 7.399], [4.838, 9.54, 13.403], [8.331, 7.611, 12.609], [5.731, 1.188, 10.137], [7.64, 5.89, 9.308], [7.746, 10.481, 5.768], [3.649, 1.097, 5.583], [9.071, 6.394, 5.535], [5.178, 4.943, 10.049], [5.618, 3.159, 11.992], [9.815, 1.931, 7.268], [0.899, 1.515, 5.168], [4.492, 10.168, 14.826], [9.45, 4.824, 7.597], [9.256, 0.728, 8.207], [8.181, 7.773, 7.695], [7.981, 8.925, 5.329], [3.788, 5.09, 12.329], [7.569, 1.558, 11.997], [8.751, 1.072, 5.051], [2.157, 8.211, 12.335], [6.093, 8.425, 13.581], [1.111, 3.07, 9.714], [0.368, 6.096, 18.141], [7.001, 9.073, 23.519], [5.21, 7.484, 18.299], [8.751, 6.489, 22.42], [5.249, 1.237, 22.418], [3.478, 5.103, 19.864], [5.249, 6.486, 22.422], [5.217, 3.393, 17.032], [6.918, 4.95, 19.847], [6.902, 0.928, 18.109], [8.633, 2.207, 17.636], [3.376, 6.242, 18.253], [1.748, 10.368, 23.889], [10.213, 3.366, 18.496], [0.004, 5.08, 21.941], [1.733, 6.261, 20.33], [0.0, 9.076, 23.52], [1.749, 6.487, 22.425], [10.497, 10.329, 21.936], [1.604, 9.04, 19.767], [2.013, 3.8, 19.442], [3.498, 10.324, 21.934], [0.0, 3.823, 23.522], [7.001, 2.35, 22.13], [1.748, 2.674, 23.946], [5.251, 6.322, 20.224], [6.362, 4.95, 16.255], [5.297, 0.968, 20.301], [8.796, 5.75, 20.201], [8.751, 7.924, 23.947], [1.662, 2.331, 16.469], [5.249, 10.366, 23.891], [7.046, 10.017, 19.68], [0.001, 7.606, 22.13], [8.235, 3.858, 16.394], [1.697, 1.017, 20.267], [8.748, 10.366, 23.895], [3.554, 10.147, 19.746], [8.751, 1.238, 22.42], [3.5, 9.073, 23.518], [10.34, 10.226, 19.854], [1.75, 7.927, 23.949], [10.447, 0.815, 18.151], [6.835, 5.977, 18.172], [7.002, 10.323, 21.934], [3.499, 7.599, 22.133], [3.575, 8.816, 18.11], [8.699, 0.929, 20.307], [8.838, 8.962, 19.512], [5.412, 2.286, 18.681], [10.499, 2.357, 22.127], [1.569, 2.089, 18.429], [3.555, 1.249, 18.396], [7.001, 7.6, 22.131], [8.747, 5.115, 23.892], [1.837, 7.67, 18.335], [5.601, 4.346, 14.598], [8.687, 1.083, 15.986], [5.25, 2.674, 23.944], [3.496, 5.072, 21.938], [0.142, 4.964, 19.743], [7.343, 3.24, 18.968], [6.997, 5.074, 21.936], [3.499, 2.35, 22.131], [5.248, 5.115, 23.894], [3.498, 3.822, 23.522], [8.751, 2.674, 23.948], [1.747, 1.239, 22.416], [5.201, 6.667, 16.411], [5.25, 7.925, 23.945], [7.0, 3.821, 23.52], [1.75, 5.116, 23.901], [8.846, 7.46, 17.294], [5.26, 0.42, 12.557], [0.586, 0.028, 15.371], [3.799, 2.67, 14.782], [5.033, 3.802, 19.916], [6.623, 10.211, 15.977], [6.708, 8.801, 17.874], [7.422, 6.391, 14.777], [5.275, 8.995, 19.959], [10.165, 5.312, 14.109], [2.113, 4.674, 14.466], [0.796, 8.479, 16.906], [8.256, 3.786, 13.535], [0.41, 4.476, 16.246], [3.948, 6.348, 14.352], [1.463, 0.307, 10.766]]}, "structure_after_r2SCAN": {"cell_angstrom": [10.5, 10.5, 29.0], "elements": "Si O Si Si Si O O O O Si O O Si O O O O O Si O O Si O O Si Si O Si O Si O O O O Si O O Si O Si O O O Si Si O Si Si Si O Si O O O Si O O O O O O O O Si O O O O O Si O O O Hf Hf Hf Hf Hf Hf O Hf O Hf O O O O O Hf Hf O O O O Hf O O O Hf O O O O O Hf O O O O Hf Hf Hf Hf O O O O O O O O Hf O Hf O O O Hf O O O O Hf O O O O Hf O Hf O O Hf O Ba O Ba Ba O Sr O O O O O O Ba Sr Sr Sr", "tags": "1111011000111011111000110010011000100100011110010011110001100100001101111212212111112121222112222111121212112122121122111121122111221122222212221111111111111111", "positions_angstrom": [[8.716, 8.405, 11.196], [9.294, 9.854, 11.515], [7.049, 7.128, 13.129], [2.152, 7.022, 9.312], [8.864, 7.868, 6.21], [10.112, 1.759, 12.013], [1.233, 5.674, 9.526], [5.533, 2.681, 6.548], [7.373, 4.471, 5.908], [2.384, 2.802, 8.763], [3.828, 8.284, 12.689], [9.431, 4.258, 10.145], [5.258, 4.714, 11.587], [10.433, 10.126, 8.439], [3.57, 9.798, 9.971], [8.853, 1.193, 9.691], [9.577, 7.631, 10.021], [3.26, 1.75, 9.599], [8.136, 7.403, 9.223], [9.747, 3.645, 5.259], [7.304, 3.575, 8.352], [9.928, 2.061, 5.639], [6.351, 5.833, 12.315], [1.781, 6.704, 13.279], [4.35, 5.27, 8.668], [6.373, 3.944, 7.058], [1.447, 9.322, 12.792], [0.784, 9.171, 7.426], [3.167, 4.187, 8.548], [1.094, 5.177, 13.47], [0.8, 4.614, 11.94], [6.188, 0.344, 5.529], [8.029, 0.079, 7.374], [1.421, 7.861, 8.112], [0.558, 4.462, 10.37], [2.064, 2.247, 7.3], [4.922, 0.519, 7.882], [5.966, 1.515, 11.614], [10.311, 8.581, 6.289], [8.949, 4.845, 6.04], [3.718, 6.763, 8.747], [2.064, 7.733, 10.77], [7.342, 8.404, 10.249], [8.478, 4.571, 8.88], [4.366, 0.507, 9.39], [1.906, 10.106, 6.743], [2.13, 1.106, 6.167], [8.961, 0.955, 11.323], [5.07, 1.144, 6.381], [5.334, 5.141, 7.399], [4.866, 9.452, 13.207], [8.546, 7.427, 12.463], [5.72, 1.046, 10.122], [7.659, 5.889, 9.318], [7.746, 10.481, 5.768], [3.649, 1.097, 5.583], [9.071, 6.394, 5.535], [5.238, 4.962, 9.987], [5.872, 3.146, 11.771], [9.815, 1.931, 7.268], [0.899, 1.515, 5.168], [4.608, 9.777, 14.754], [9.45, 4.824, 7.597], [9.256, 0.728, 8.207], [8.181, 7.773, 7.695], [7.981, 8.925, 5.329], [3.858, 4.827, 12.258], [7.515, 1.217, 12.041], [8.751, 1.072, 5.051], [2.238, 8.003, 12.375], [6.318, 8.642, 12.962], [1.115, 3.059, 9.721], [0.291, 5.118, 18.007], [6.936, 8.026, 23.387], [5.179, 6.487, 18.241], [8.686, 5.442, 22.288], [5.184, 0.19, 22.286], [3.41, 4.088, 19.737], [5.184, 5.439, 22.289], [5.046, 2.328, 16.835], [6.857, 3.944, 19.728], [6.887, -0.05, 17.992], [8.62, 1.238, 17.516], [3.315, 5.233, 18.14], [1.683, 9.321, 23.756], [10.164, 2.399, 18.353], [-0.061, 4.033, 21.809], [1.666, 5.258, 20.196], [-0.065, 8.028, 23.388], [1.684, 5.44, 22.292], [10.432, 9.282, 21.804], [1.548, 8.042, 19.67], [1.944, 2.803, 19.323], [3.433, 9.277, 21.802], [-0.065, 2.776, 23.39], [6.936, 1.303, 21.998], [1.682, 1.626, 23.813], [5.2, 5.29, 20.107], [6.307, 3.812, 16.382], [5.238, -0.037, 20.148], [8.731, 4.71, 20.104], [8.686, 6.877, 23.815], [1.638, 1.476, 16.338], [5.184, 9.318, 23.758], [6.999, 9.008, 19.541], [-0.064, 6.559, 21.998], [8.264, 3.021, 16.228], [1.63, 0.022, 20.124], [8.683, 9.319, 23.762], [3.483, 9.126, 19.62], [8.686, 0.191, 22.287], [3.435, 8.026, 23.386], [10.29, 9.238, 19.713], [1.685, 6.88, 23.816], [10.402, -0.136, 18.01], [6.861, 5.035, 18.108], [6.937, 9.276, 21.802], [3.434, 6.552, 22.0], [3.523, 7.799, 18.002], [8.647, -0.056, 20.161], [8.798, 7.984, 19.341], [5.328, 1.227, 18.529], [10.434, 1.31, 21.995], [1.527, 1.121, 18.296], [3.476, 0.226, 18.257], [6.936, 6.553, 21.999], [8.682, 4.068, 23.759], [1.766, 6.665, 18.242], [5.892, 3.685, 14.524], [8.685, 0.169, 15.88], [5.185, 1.626, 23.812], [3.431, 4.025, 21.806], [0.071, 3.982, 19.602], [7.209, 2.33, 18.637], [6.932, 4.027, 21.804], [3.434, 1.303, 21.998], [5.183, 4.068, 23.762], [3.434, 2.775, 23.389], [8.686, 1.627, 23.815], [1.682, 0.192, 22.284], [5.213, 5.59, 16.411], [5.185, 6.878, 23.812], [6.935, 2.774, 23.387], [1.685, 4.069, 23.769], [8.794, 6.536, 17.018], [4.943, 0.559, 12.55], [0.539, -0.882, 15.35], [3.726, 2.021, 14.68], [4.964, 2.783, 19.711], [6.691, 9.248, 15.814], [6.633, 7.836, 17.778], [7.209, 6.825, 14.674], [5.214, 7.985, 19.872], [10.186, 5.14, 14.259], [2.126, 4.295, 14.372], [0.743, 7.553, 16.859], [8.259, 3.679, 13.374], [0.396, 3.6, 16.089], [4.152, 5.827, 14.357], [1.456, 0.182, 10.831]]}, "run_times": ["melt and quench of 2 cells with the learned potential PET-MAD, 64 runs (160 atoms): 2,020 to 5,320 s each on 4 vCPUs (AMD EPYC, Intel Xeon).", "r²SCAN relaxation, 127 runs (160 atoms): 115 to 1,219 s each on 16 vCPUs (AMD EPYC, Intel Xeon).", "HSE06 single point, 4 runs (160 atoms): 393 to 486 s each on 16 vCPUs (AMD EPYC)."]}